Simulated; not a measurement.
{"formula": "ErSi", "space_group": "Cmcm", "property": "relaxed structure and ground state", "method": {"name": "vdW-DF-cx", "program": "VASP 6.6.1", "in_general": "The crystal is relaxed with density functional theory in VASP, a plane-wave PAW code, using vdW-DF-cx, a nonlocal van der Waals functional, with spin. DFT starts from a learned potential's guess (PET-MAD or PET-OMat) where that lies near the starting structure, and from the starting structure too where the guess goes far. A few collinear magnetic orders are tried wherever a moment survives, and the relaxation keeps the starting symmetry unless such an order lowers it. All this is at 0 K, for perfectly ordered crystals, without zero-point energy, spin–orbit coupling or a Hubbard U. VASP gives the energies, forces and stresses, and our own optimiser moves the atoms and the cell, with the stress corrected for the finite cutoff.", "caveats": ["Holding 4f in the core can leave false steps in formation energy against La and Lu, which keep it in the valence. We haven't measured them in vdW-DF-cx. A frozen 4f shell overstates the lanthanides' contraction. In our r²SCAN tests against measured cells, insulators' volumes were typically 2% too large with Pr or Nd and 1 to 2% too small with Dy to Tm, against 0.5% too large with Y, La or Lu.", "Our PAW files hold the 4f electrons of Er in the core, as those of a trivalent ion, so its 4f moments and levels are left out unless a method treats that shell by name."]}, "notes": ["Er is calculated as trivalent, with its 4f electrons held in the core, so their moment and levels are left out.", "Holding 4f in the core can leave false steps in formation energy against La and Lu, which keep it in the valence. We haven't measured them in vdW-DF-cx. A frozen 4f shell overstates the lanthanides' contraction. In our r²SCAN tests against measured cells, insulators' volumes were typically 2% too large with Pr or Nd and 1 to 2% too small with Dy to Tm, against 0.5% too large with Y, La or Lu."], "values": {"volume_Å3_per_atom": 20.5, "density_g_per_cm3": 7.91, "formation_energy_eV_per_atom": -0.888, "band_gap_eV": 0.0, "magnetic_order_without_4f_moments": "none"}, "structure": {"cell": {"a": 4.193, "b": 10.354, "c": 3.777}, "sites": [["Er", "4c", 0, 0.1407, 0.25], ["Si", "4c", 0, 0.4221, 0.25]], "relaxed_in": "vdW-DF-cx", "starting_structure": "a measured one from the Crystallography Open Database", "before_relaxation": {"space_group": "Cmcm", "cell": {"a": 4.195, "b": 10.353, "c": 3.779}, "sites": [["Er", "4c", 0, 0.142, 0.25], ["Si", "4c", 0, 0.413, 0.25]]}}, "measured": ["Measured at an unlisted temperature: a = 4.195 Å, b = 10.353 Å and c = 3.779 Å (Thuéry et al., Journal of Magnetism and Magnetic Materials 109, 197, 1992; COD 1528129). The relaxed volume is 0.1% smaller. In the measured cell, the relaxed fractional coordinates put every atom within 0.10 Å of its measured place."], "notes_on_the_results": {"notes": ["Relaxed ErSi: space group Cmcm, 4 atoms in the primitive cell, 20.50 Å³ per atom, 7.91 g/cm³", "Neighbours: Er has 7 Si (4 at 2.90, 1 at 2.91 and 2 at 3.08 Å) and 6 Er (2 at 3.47 and 4 at 3.62 Å). Si has 2 Si at 2.48 Å (99° apart) and 7 Er (4 at 2.90, 1 at 2.91 and 2 at 3.08 Å).", "Formation energy: −0.888 eV per atom, from hcp Er (space group P6_3/mmc) and Si (space group Fd-3m).", "Magnetism: no moments. No lower state came from starting with parallel spins. Er's 4f moment is left out, since its 4f electrons are held in the core.", "Band gap (vdW-DF-cx): none, so it is a metal. The density of states at the Fermi level, averaged over about 0.1 eV, is 0.49 per eV per atom."]}, "run_times": {"this_calculation": ["VASP, vdW-DF-cx single point, 3 runs (4 atoms, light settings): from 20 s (75 k-points, spin-polarised) to 35 s (270 k-points, spin-polarised) on 16 vCPUs (AMD EPYC), summing to 76 s.", "The learned potential PET-OMat, finite-difference Hessian to precondition DFT's relaxation, 2 runs (4 atoms): 8 to 11 s each on 4 vCPUs (AMD EPYC).", "VASP, vdW-DF-cx relaxation, 2 runs (4 atoms, 3 steps): 67 s (216 k-points) and 1.9 min (1,408 k-points) on 16 vCPUs (AMD EPYC).", "VASP, vdW-DF-cx single point with band energies (4 atoms, 576 k-points, bands at 220 k-points): 47 s on 16 vCPUs (Intel Xeon).", "Together these used 83 vCPU-minutes."]}}